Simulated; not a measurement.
{"stack_from_the_bottom_up": "C54 TiSi2(001) | about 28 O atoms per nm² | C54 TiSi2(001)", "subject": "The electrical resistance and the adhesion of a join that holds foreign atoms, such as an etch, a precursor or the air leaves, as at the floor of a via in a chip's wiring.", "series": ["Conductors on both sides of about 28 O atoms per nm² (what changes is the conductor)", "O between two crystals of C54 TiSi2(001) (what changes is its amount)"], "method": {"structure": "Plane-wave PAW r²SCAN in our DFT code, at 0 K, with a smooth cutoff centred on 540 eV and no spin–orbit coupling. The slab has 104 atoms and 59 Å², with vacuum beyond it and a dipole correction. Its crystals share one plane lattice, at which each bulk was relaxed along the normal. Each lead's outer planes keep that bulk's spacing, and the upper ones move as one block. The rest was relaxed with 12 k-points in the plane and 0.2 eV of Gaussian smearing, without spin.", "search": "The learned potentials PET-MAD-XS and PET-MAD proposed forms, in 4,230 relaxations and short anneals. Those varied each crystal's translation and twin, the foreign atoms' places, those of a compound's unlike atoms, and the number of each lead's atoms at its face (by whole formula units), which come from or go to its bulk. The first, independent searches ended 0.54, 0.59, 0.78 and 0.79 J/m² over PET-MAD's lowest, and others went on from their forms, so a lower one may well exist. r²SCAN relaxed 12 forms, and the lowest that kept both leads' crystals whole is given, whose start PET-MAD had put 0.01 J/m² over its own. The faces, their orientation and the repeat were chosen, and the foreign atoms were kept at the join and from forming a gas's molecules, so their loss wasn't tried.", "resistance": "Landauer transmission at zero bias between two semi-infinite perfect crystals, from plane-wave PAW DFT in our DFT code, in r²SCAN, PBEsol and LDA, all on one structure. The junction's potential comes from a slab of 203 atoms, with about 15 Å or more of each crystal, k-points that span 38 Å or more, a Gaussian smearing of 0.1 eV and no search for lower electronic states. Each crystal's potential comes from a bulk run of its own. The plane waves fade out smoothly around 540 eV in r²SCAN, 510 eV in PBEsol and 540 eV in LDA. The conductance per area, G, is averaged over the electrons' energies at 300 K, with the atoms at rest, and is summed over 860 inequivalent k-points in r²SCAN, which the program refined. With G₁ and G₂ the perfect crystals' ballistic conductances, the specific resistance is 1/G − (1/G₁ + 1/G₂)/2, a formula that takes the arriving electrons' directions to be randomised. G is both spins' sum, as if they mixed freely in the crystals. 1 fΩ m² is 10⁻¹⁵ Ω m².", "adhesion": "The work of separation is the least that was found for a cut at the join, with the foreign atoms free to take any place on either face, so a fast crack may need more. The leads' atoms only relax after each such move, though that can rebuild a face. None comes from or goes to the bulk on parting, so the faces keep any vacancies of the join. The potentials relaxed 818 partings, and r²SCAN their best 6. Those came from two independent searches, whose works differed by 0.04 J/m² (3.9%). They tried other places for the foreign atoms only in cuts that ran among them or within about a plane of the nearest, though then from any depth, and only relaxed the other cuts. Each half keeps the stack's plane lattice, and was shaken and relaxed by r²SCAN, with no other search for reconstructions. The energies are single points with 28 k-points and 0.15 eV of smearing, extrapolated to none, each with a search for lower electronic states, which tries other magnetic orders in r²SCAN only. PBEsol and RPBE use r²SCAN's structures, scaled evenly to their own mean volume of the two leads."}, "checks_and_errors": {"resistance": "This method missed its lab check. On sharp joins of 27 pairs of elemental metals, the main method differed from the resistances measured in cold, mostly sputtered multilayers by a factor of 1.8 on average, with 16 too high, and several off by over threefold. A magnet counted by a quarter of the sum of its two spins' resistances. Without the 4 pairs that mix most in those samples the mean factor was 1.6. Where two pairs' measurements differ by over 75%, it ordered them rightly 83% of the time. Through a layer of h-BN it was many orders of magnitude under the one measurement, whose transferred sheet may not have been in clean contact. We found no usable measurement for a conducting liner, a residue or a compound's join. As a second code, SIESTA with TBtrans repeated 88 of our smaller junctions in PBEsol, on the same structures and by the same formula. Of those, 53 had a liner or residue, and 81 were drawn at random. It gave no result on 2 more. It hadn't finished 2 more. Our DFT code's whole resistance differed from SIESTA's by a median 1.9%, and by at most 17%.", "adhesion": "Works of adhesion missed our lab check, on 12 similar pairs, nearly all with Cu. Clean cells at 0 K differed from the measurements, most of which were made hot, by 99% of their size on average (10 too high).", "our_tests_of_these_stacks": "In 12 stacks, longer leads with refined k-points moved the resistance by under 4%, but by 9% through graphene. In eight, denser k-points moved the work by under 1%. The structure is far less sure. Nearly tied forms have differed twofold in resistance. In ten such joins a repeat of 1.6 to 2 times the area, with nearly the same amount, changed the resistance by a median 11% and by up to 33%. It changed the work by a median 11% and by up to 43%, except that the weakest join's doubled. Those changes include any misses of the searches. In 12 drawn at random, a search of twice the effort from another seed ended over 0.01 J/m² lower twice and higher twice, by up to 0.09 J/m² (about 4% of a typical work). ", "limits": "A join with foreign atoms is in the lowest form that was found with the conductors' faces free to rearrange, and not as a process would leave it. Leads of one conductor are aligned or twinned, so their clean join has no ordinary grain boundary and little or no resistance, whereas two conductors' has its own. The repeat is too small for wide islands. Semilocal functionals can make an oxide or a halide conduct too well."}, "layers_in_r²SCAN": {"lower TiSi2": {"crystal": "C54", "axes_of_its_indices_A": [4.8, 8.2, 8.5], "surface_cells": 3, "principal_strains_in_the_plane_percent": [0.0, 0.0], "strain_along_the_normal_percent": 0.0}, "O": {"atoms": {"O": 17}, "atoms_per_nm2": 28.8, "range_of_their_heights_A": 6.35}, "upper TiSi2": {"crystal": "C54", "axes_of_its_indices_A": [4.8, 8.2, 8.5], "surface_cells": 3, "principal_strains_in_the_plane_percent": [0.0, 0.0], "strain_along_the_normal_percent": 0.0, "least_angle_between_its_closest_rows_and_those_of_the_crystal_below_deg": 0}, "the_conductor's_atoms_at_the_join_beyond_two_perfect_faces": -3}, "resistance": {"by_method": {"r²SCAN": {"specific_resistance_fOhm_m2": 1260, "conductance_per_fOhm_m2": 0.000794, "perfect_crystal's_ballistic_conductance_per_fOhm_m2": 0.534, "percent_of_channels_reflected": 99.9, "specific_resistance_by_spin_fOhm_m2": {"up": 2700, "down": 2350}, "program's_estimate_of_the_k_sum's_error_in_the_conductance_percent": 1.0}, "PBEsol": {"specific_resistance_fOhm_m2": 723, "conductance_per_fOhm_m2": 0.001379, "perfect_crystal's_ballistic_conductance_per_fOhm_m2": 0.534, "percent_of_channels_reflected": 99.7, "specific_resistance_by_spin_fOhm_m2": {"up": 1460, "down": 1460}, "program's_estimate_of_the_k_sum's_error_in_the_conductance_percent": 1.0}, "LDA": {"specific_resistance_fOhm_m2": 690, "conductance_per_fOhm_m2": 0.001446, "perfect_crystal's_ballistic_conductance_per_fOhm_m2": 0.534, "percent_of_channels_reflected": 99.7, "specific_resistance_by_spin_fOhm_m2": {"up": 1390, "down": 1390}, "program's_estimate_of_the_k_sum's_error_in_the_conductance_percent": 1.0}}, "range_across_methods_as_percent_of_their_mean": 63.8, "what_it_adds_to_a_via_of_10_by_10_nm_in_r²SCAN_ohm": 12600, "spin": "r²SCAN's resistance is with spin, and with moments of up to 0.2 μB at or near the join. Without spin the same structure has 1010 fΩ m² (19% less). PBEsol and LDA lost those moments, which may be an artefact of r²SCAN, so the value without spin is the one to compare across methods.", "r²SCAN_without_spin": {"specific_resistance_fOhm_m2": 1010, "conductance_per_fOhm_m2": 0.0009843, "perfect_crystal's_ballistic_conductance_per_fOhm_m2": 0.534, "percent_of_channels_reflected": 99.8, "program's_estimate_of_the_k_sum's_error_in_the_conductance_percent": 1.0, "doubts": ["Some of these results are doubtful; see the notes after them."], "notes_on_the_results": {"doubts": ["In r²SCAN: under 1% of the channels pass, so this is tunnelling, for which the method gives only trends and orders of magnitude."]}}}, "adhesion": {"the weakest cut": {"work_of_separation_J_m2": {"r²SCAN": 1.02, "PBEsol": 0.92, "RPBE": 0.65}, "O_atoms_on_each_half": {"lower": 16, "upper": 1}, "outer_layers_of_each_relaxed_half_ending_at_its_face": {"lower": "4 O / 9 O + 6 Si (over 1.6 Å) / 1 O", "upper": "6 Si + 3 Ti / 6 Si + 3 Ti / 2 Si + 1 O + 1 Ti"}, "work_functions_of_the_parted_faces_in_r²SCAN_eV": {"lower half": 4.46, "upper half": 4.18}}}, "other_low_forms": [{"r²SCAN_energy_over_the_given_form_J_m2": 0.026, "r²SCAN_specific_resistance_fOhm_m2": 1150, "doubts": ["Some of these results are doubtful; see the notes after them."], "notes_on_the_results": {"doubts": ["In r²SCAN: under 1% of the channels pass, so this is tunnelling, for which the method gives only trends and orders of magnitude."]}}, {"r²SCAN_energy_over_the_given_form_J_m2": 0.049, "r²SCAN_specific_resistance_fOhm_m2": 1840, "spin": "Unlike the given form's, its transmission has no moments.", "doubts": ["Some of these results are doubtful; see the notes after them."], "notes_on_the_results": {"doubts": ["In r²SCAN: under 1% of the channels pass, so this is tunnelling, for which the method gives only trends and orders of magnitude."]}}], "with_copper_for_comparison": {"Cu(111) | about 28 O atoms per nm² | Cu(111)": {"specific_resistance_fOhm_m2": {"r²SCAN": 71.8, "PBEsol": 53.6, "LAK": 84.1}, "work_of_separation_J_m2": {"r²SCAN": 1.22, "PBEsol": 1.03, "RPBE": 0.43}, "notes": ["On parting, 21 Cu of the leads moved by over 1 Å (up to 3.6), and the work includes whatever that rebuilding gains."]}}, "bonds_and_charges_in_r²SCAN": {"O": {"its_atoms": {"O": {"atoms": 17, "mean_bader_charge_e": -1.58, "mean_hirshfeld_moment_muB": 0.0}}, "their_neighbours": {"O-O": {"shortest_A": 2.46}, "O-Si": {"shortest_A": 1.59, "within_2.12_A": {"for_each_atom": 1.4, "mean_A": 1.62}}, "O-Ti": {"shortest_A": 1.86, "within_2.53_A": {"for_each_atom": 1.1, "mean_A": 2.03}}}, "the_leads'_atoms_within_its_range_of_heights": {"Si": {"atoms": 6, "mean_bader_charge_e": 3.35, "mean_hirshfeld_moment_muB": 0.0}, "Ti": {"atoms": 4, "mean_bader_charge_e": 1.69, "mean_hirshfeld_moment_muB": 0.08}}, "the_leads'_atoms_that_it_touches_beyond_that_range": {"Ti": {"atoms": 4, "mean_bader_charge_e": 1.43, "mean_hirshfeld_moment_muB": 0.0}}}, "the leads' deeper relaxed planes": {"lower TiSi2": {"Si": {"atoms": 12, "mean_bader_charge_e": -0.67, "mean_hirshfeld_moment_muB": 0.0}, "Ti": {"atoms": 4, "mean_bader_charge_e": 1.25, "mean_hirshfeld_moment_muB": 0.0}}, "upper TiSi2": {"Ti": {"atoms": 5, "mean_bader_charge_e": 1.28, "mean_hirshfeld_moment_muB": 0.0}, "Si": {"atoms": 12, "mean_bader_charge_e": -0.63, "mean_hirshfeld_moment_muB": 0.0}}}, "net_bader_charge_e_per_nm2": {"O": -45.5}}, "notes": ["From the bottom up, the repeat's layers of atoms around the O are 6 Si + 3 Ti / 6 Si + 3 Ti / 3 Ti + 2 O + 2 Si / 11 O + 5 Si + 1 Ti (over 2.9 Å) / 3 O + 1 Si / 2 Si + 1 O + 1 Ti / 6 Si + 3 Ti, with 2.1, 2.0, 2.8, 2.1, 1.8 and 1.9 Å between their mean heights. One plane there is crossed by no bond of under 2.93 Å between the leads' atoms.", "In r²SCAN, PBEsol and LDA: under 1% of the channels pass, so this is tunnelling, for which the method gives only trends and orders of magnitude.", "In PBEsol and LDA: some or all of the moments that the run started with faded.", "The largest moment between the leads is 0.2 μB in r²SCAN, 0.0 μB in PBEsol and 0.0 μB in LDA.", "r²SCAN found moments of up to 0.2 μB in the stack, counting the slab's far faces. The other methods' single points lost them, so those moments may be an artefact of r²SCAN."], "structure": {"about": "The relaxed slab. Its first 18 atoms and its next 18 are perfect crystal, which the lower and the upper lead continue.", "cell_A": [[8.2279, 0.0, 0.0], [-4.114, 7.1682, 0.0], [0.0, 0.0, 40.0]], "atoms_A": [["Si", 2.777, 4.779, 8.63], ["Si", -1.337, 2.389, 8.63], ["Si", 2.777, 0.0, 8.63], ["Si", 1.337, 2.389, 8.63], ["Si", 5.451, 0.0, 8.63], ["Si", 5.451, 4.779, 8.63], ["Ti", 0.0, 4.779, 8.63], ["Ti", 4.114, 2.389, 8.63], ["Ti", 0.0, 0.0, 8.63], ["Si", 3.394, 3.584, 6.5], ["Si", 7.508, 1.195, 6.5], ["Si", -0.72, 5.973, 6.5], ["Si", 0.72, 3.584, 6.5], ["Si", 4.834, 1.195, 6.5], ["Si", -3.394, 5.973, 6.5], ["Ti", 2.057, 5.973, 6.5], ["Ti", -2.057, 3.584, 6.5], ["Ti", 2.057, 1.195, 6.5], ["Ti", 2.043, 5.206, 27.773], ["Ti", 2.043, 0.428, 27.773], ["Ti", 6.157, 2.817, 27.773], ["Si", 7.494, 0.428, 27.773], ["Si", 3.38, 2.817, 27.773], ["Si", -0.734, 5.206, 27.773], ["Si", 4.82, 0.428, 27.773], ["Si", 0.706, 2.817, 27.773], ["Si", 4.82, 5.206, 27.773], ["Ti", 4.1, 6.401, 29.903], ["Ti", 4.1, 1.622, 29.903], ["Ti", -0.014, 4.012, 29.903], ["Si", 6.877, 1.622, 29.903], ["Si", 2.763, 4.012, 29.903], ["Si", -1.351, 6.401, 29.903], ["Si", 1.323, 6.401, 29.903], ["Si", 1.323, 1.622, 29.903], ["Si", 5.437, 4.012, 29.903], ["Si", -2.915, 6.768, 17.656], ["Si", -1.799, 4.784, 19.884], ["Si", -0.069, 5.102, 14.636], ["Si", 2.51, 6.721, 18.482], ["Ti", 2.085, 1.165, 14.967], ["Ti", 4.203, 3.0, 15.218], ["Si", 2.801, 2.424, 12.939], ["Si", 2.681, 7.123, 12.874], ["Si", -1.452, 4.679, 12.84], ["Si", -2.781, 7.125, 12.897], ["Si", 1.402, 4.811, 12.835], ["Si", 5.567, 2.474, 13.009], ["Ti", 0.059, 2.362, 13.112], ["Ti", -0.068, 7.131, 12.955], ["Ti", 4.092, 4.801, 12.968], ["Si", 3.38, 1.219, 10.811], ["Si", 3.388, 5.979, 10.754], ["Si", -0.699, 3.564, 10.808], ["Si", 0.702, 1.206, 10.838], ["Si", 0.701, 5.965, 10.79], ["Si", 4.843, 3.566, 10.782], ["Ti", 2.066, 3.582, 10.756], ["Ti", 6.152, 1.216, 10.782], ["Ti", -2.065, 5.981, 10.758], ["Ti", 3.964, 6.818, 15.048], ["Ti", -1.029, 3.028, 15.844], ["Si", 5.379, 2.375, 18.378], ["Si", 0.193, 1.655, 21.759], ["Si", 0.678, 4.448, 18.482], ["Si", 2.487, 2.214, 18.045], ["Ti", 2.107, 2.749, 23.4], ["Ti", -2.102, 5.235, 23.385], ["Ti", 6.16, 0.499, 23.39], ["Si", 3.284, 5.242, 23.452], ["Si", 3.36, 0.322, 23.599], ["Si", -0.77, 2.99, 23.431], ["Si", 0.705, 5.09, 23.524], ["Si", 0.796, 0.331, 23.602], ["Si", 4.909, 2.888, 23.568], ["Ti", 4.078, 4.023, 25.632], ["Ti", 0.023, 6.372, 25.675], ["Ti", -0.032, 1.644, 25.62], ["Si", 2.757, 6.422, 25.573], ["Si", 2.776, 1.616, 25.618], ["Si", -1.332, 4.033, 25.631], ["Si", 1.315, 3.981, 25.602], ["Si", -2.786, 6.347, 25.659], ["Si", 5.446, 1.626, 25.601], ["O", -2.348, 5.407, 21.285], ["O", -0.198, 3.678, 17.381], ["O", 2.734, 2.368, 16.431], ["O", -2.227, 5.743, 18.653], ["O", 3.72, 6.455, 17.385], ["O", 0.235, 1.795, 15.185], ["O", 5.428, 3.105, 16.911], ["O", 3.906, 1.769, 18.651], ["O", 6.407, 1.143, 18.415], ["O", 1.373, 1.073, 18.301], ["O", -0.189, 4.635, 19.853], ["O", 4.0, 4.855, 14.938], ["O", 3.053, 6.22, 19.904], ["O", 2.013, 3.569, 18.767], ["O", -2.411, 6.766, 16.13], ["O", 5.725, 3.365, 19.602], ["O", 1.189, 5.919, 18.005], ["Si", 5.614, 0.742, 14.872], ["Si", 4.104, 1.587, 21.856], ["Ti", 4.139, 6.365, 21.405]]}, "run_times": ["r²SCAN relaxation of a bulk crystal, in our DFT code (6 atoms): 31 s on 16 vCPUs (AMD EPYC).", "r²SCAN relaxation of the bulk crystals on their common plane lattice, in our DFT code (6 atoms): 42 s on 16 vCPUs (AMD EPYC).", "search for the stack's forms with the learned potentials PET-MAD-XS and PET-MAD, 13 runs (104 to 113 atoms): 1,034 to 5,875 s each on 16 vCPUs (AMD EPYC, Intel Xeon).", "r²SCAN relaxation of the stack, in our DFT code, 12 runs (104 to 107 atoms): 13 to 35 s each on one H200.", "r²SCAN single point of a strained bulk crystal, in our DFT code (6 atoms): 64 s on 16 vCPUs (AMD EPYC).", "r²SCAN single point, in our DFT code, 5 runs (40 to 104 atoms): 28 to 69 s each on one H200.", "search for the weakest cut with the learned potentials PET-MAD-XS and PET-MAD, 2 runs (104 atoms): 446 to 493 s each on 16 vCPUs (AMD EPYC).", "r²SCAN relaxation of one of the parted halves, in our DFT code, 10 runs (40 to 66 atoms): 8 to 22 s each on one H200.", "r²SCAN relaxation of one of the parted halves, in our DFT code, 2 runs (38 atoms): 50 to 55 s each on 16 vCPUs (AMD EPYC).", "PBEsol relaxation of a bulk crystal, in our DFT code (6 atoms): 34 s on 16 vCPUs (AMD EPYC).", "PBEsol single point, in our DFT code, 3 runs (40 to 104 atoms): 16 to 22 s each on one H200.", "RPBE relaxation of a bulk crystal, in our DFT code (6 atoms): 42 s on 16 vCPUs (AMD EPYC).", "RPBE single point, in our DFT code, 3 runs (40 to 104 atoms): 12 to 27 s each on one H200.", "r²SCAN transmission in our DFT code, 6 runs (203 atoms): 87 to 679 s each on one H200.", "PBEsol transmission in our DFT code, 2 runs (203 atoms): 151 to 563 s each on one H200.", "LDA transmission in our DFT code, 2 runs (203 atoms): 142 to 600 s each on one H200.", "r²SCAN transmission in our DFT code, 2 runs (203 atoms): 86 to 394 s each on one H100."]}